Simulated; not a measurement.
{"material": "Cmmm Nb₅B₆(010) on Pm-3m YAg(100)", "family": "joints between two conductors", "design": {"substrate": "YAg", "film": "Nb5B6", "fit": 1}, "method": "One abrupt interface between two stoichiometric slabs in vacuum, at 0 K, with the film strained to the substrate. Indices are on the axes of each space group's standard setting. Each crystal was relaxed beforehand in r²SCAN+rVV10 in VASP. The learned potential PET-MAD ranked its faces and endings, and with D3 chose the arrangement, and but for magnetic metals and some other magnets set the film's thinning and inner displacements and each slab's far face, which DFT holds as they are. On earlier builds of our DFT code (PAW, 480 eV, dipole correction), r²SCAN+rVV10 first relaxed up to 6 Å on each side of the interface, and the same atoms of each slab alone, for up to three pairs of endings. The values are those of the pair with the highest work of separation less the cost of its two cuts, which is the potential's less what the bare slabs gain in DFT.", "check_against_measurements": {"summary": "The works were compared with published values for 30 pairs. The 6 pairs of solid elements, whose values rest on estimated surface energies, were 0.27 J/m² off (root mean square), but the 24 of a metal on a carbide, nitride or boride, mostly measured as liquid drops and then raised by 28% (the median by which the solid metals' calculated surface energies exceed their liquids' measured surface tensions), were 1.3 J/m² too high on average, and their differences hardly beat predicting none (1.15 against 1.26 J/m²). The work functions of 41 faces, nearly all of elements, were 0.31 eV off, and 0.11 eV too low on average. Works between other compounds, and the distance, are unchecked. About a fifth of the library was added after this comparison: most of its magnets, ordered alloys and semimetals, every crystal of over 24 atoms, and those with Pr, Nd or a noble gas.", "properties": {"work of separation": {"bar": "missed, with an error in a change of 1.18 J/m², against a bar of 0.45 and 1.44 for predicting no change", "least_change_taken_as_resolved": "1.45 J/m²"}, "contact potential": {"bar": "missed, with an error in a change of 0.41 eV, against a bar of 0.30 and 0.82 for predicting no change", "least_change_taken_as_resolved": "0.45 eV"}}}, "warnings": ["Nothing tests how far the two crystals would react in time, or whether this interface could be grown. Other faces, endings or oxygen contents can give very different values."], "caution": "Some of these results are doubtful; see the notes after them.", "substrate": {"formula": "YAg", "space_group": "Pm-3m", "lattice_lengths_A": [3.61, 3.61, 3.61], "face": "(100)", "cells_in_the_ending": 1, "outer_planes_before_relaxing": "Y, Ag at 1.8 Å", "on_the_relaxed_bare_face": "each element's outermost atom lies at a depth of 0.0 Å for Y and 1.6 Å for Ag", "bare_work_function_eV": 3.32}, "film": {"formula": "Nb5B6", "space_group": "Cmmm", "lattice_lengths_A": [3.152, 22.757, 3.299], "face": "(010)", "cells_in_the_ending": 1, "outer_planes_before_relaxing": "Nb, B at 0.7 Å, B at 1.7 Å, Nb at 2.6 Å", "on_the_relaxed_bare_face": "each element's outermost atom lies at a depth of 0.0 Å for Nb and 0.7 Å for B", "note": "The lattice lengths are the unstrained crystal's, and the bare levels the strained film's.", "bare_work_function_eV": 4.03}, "fit": "5 cells of Nb₅B₆(010) on 4 of YAg(100), with [10-2] along [010], in 52.1 Å² and 142 atoms; the film is strained by +2.5% and −2.1% in the plane and +0.1% along its normal", "values": {"work_of_separation_J_per_m2": 3.08, "shortest_distance_across_A": 2.98, "contact_potential_eV": 0.71}, "standard_errors": {"work_of_separation_J_per_m2": 0.03, "contact_potential_eV": 0.35, "shortest_distance_across_A": 0.17}, "definitions": {"work_of_separation_J_per_m2": "The energy to part the interface into two relaxed slabs, with the film still strained.", "shortest_distance_across_A": "The shortest distance between an atom of the substrate and one of the film.", "contact_potential_eV": "The film's work function less the substrate's, on the bare faces that join.", "standard_errors": "Rough allowances for tied endings, a field in a slab, charge in r²SCAN's bands or a semimetal's gap on the k-mesh. They aren't statistical, and leave out the method's own error."}, "search": ["the learned potential PET-MAD, with D3's dispersion, relaxed 32 placings of 4 pairs of endings, and has a work of separation of 3.30 J/m² for this one", "YAg ends, before relaxing and in one cell of its face, in Y, Ag at 1.8 Å", "Nb₅B₆ ends, before relaxing and in one cell of its face, in Nb, B at 0.7 Å, B at 1.7 Å, Nb at 2.6 Å"], "other_endings": ["in the same DFT with YAg ending in Ag, Y at 1.8 Å and Nb₅B₆ ending in Nb, B at 0.7 Å, B at 1.8 Å, Nb at 2.5 Å, which ranks 0.04 J/m² behind: contact potential +0.02 eV and work of separation 3.05 J/m², with a bare work function of 4.02 eV for YAg, a bare work function of 4.04 eV for Nb₅B₆ and B–Ag nearest across (its joined cell's furthest atom, of Ag, moved 0.86 Å)", "in the same DFT with Nb₅B₆ ending in Nb, B at 0.7 Å, B at 1.8 Å, Nb at 2.5 Å, which ranks 0.07 J/m² behind: contact potential +0.71 eV and work of separation 3.03 J/m², with a bare work function of 4.04 eV for Nb₅B₆ and B–Y nearest across (its joined cell's furthest atom, of Y, moved 0.88 Å)", "another pair of endings ties with the first, in this ranking or in the potential's alone, so its values could have come first"], "bonding": "shortest distance across 2.98 Å (B–Y, the film's atom first); contacts within 1.17 times their covalent radii and 0.7 Å of both atoms' shortest: B–Y 7.7 per nm² at 2.98–3.02 Å, Nb–Y 30.7 per nm² at 3.01–3.51 Å", "structure": {"cell_A": [[7.22, 0.0, 0.0], [0.0, 7.22, 0.0], [0.0, 0.0, 50.4]], "symbols": "Ag Y Ag Y Ag Y Ag Y Ag Y Ag Y Ag Y Ag Y Ag Y Ag Y Ag Y Ag Y Ag Y Ag Y Ag Y Ag Y Nb B B Nb Nb B B Nb B B Nb Nb B B Nb Nb B B Nb B B Nb Nb B B Nb Nb B B Nb B B Nb Nb B B Nb Nb B B Nb B B Nb Nb B B Nb Nb B B Nb B B Nb Nb B B Nb Nb B B Nb B B Nb Nb B B Nb Nb B B Nb B B Nb Nb B B Nb Nb B B Nb B B Nb Nb B B Nb Nb B B Nb B B Nb Nb B B Nb Nb B B Nb B B Nb", "substrate_atoms": 32, "positions_from_the_learned_potential_A": [[1.81, 1.81, 7.23], [7.22, 7.22, 8.94], [1.81, 1.81, 10.77], [0.0, 0.0, 12.55], [1.8, 1.8, 14.35], [0.0, 0.0, 16.18], [1.81, 1.82, 18.04], [6.55, 0.45, 19.99], [1.81, 5.42, 7.23], [7.22, 3.61, 8.94], [1.81, 5.42, 10.77], [0.0, 3.61, 12.55], [1.8, 5.42, 14.35], [7.22, 3.61, 16.17], [1.81, 5.41, 17.63], [0.42, 4.29, 19.98], [5.42, 1.81, 7.23], [3.61, 7.22, 8.94], [5.42, 1.81, 10.77], [3.61, 0.0, 12.55], [5.42, 1.8, 14.35], [3.61, 7.22, 16.16], [5.41, 1.8, 17.64], [3.17, 6.55, 19.98], [5.42, 5.42, 7.23], [3.61, 3.61, 8.94], [5.42, 5.42, 10.77], [3.61, 3.61, 12.55], [5.42, 5.42, 14.35], [3.61, 3.61, 16.16], [5.41, 5.43, 18.06], [4.27, 3.18, 19.99], [1.8, 1.81, 43.17], [2.52, 3.98, 42.44], [1.8, 5.42, 41.43], [1.08, 3.26, 40.69], [3.24, 2.54, 38.87], [1.07, 3.26, 38.14], [1.8, 1.81, 37.17], [2.52, 3.98, 36.27], [0.35, 4.7, 35.37], [1.07, 3.26, 34.4], [3.24, 2.54, 33.66], [1.07, 3.26, 31.84], [3.24, 2.54, 31.1], [2.52, 3.98, 30.05], [1.8, 1.81, 29.3], [2.52, 3.98, 27.48], [1.8, 1.81, 26.75], [1.07, 3.26, 25.79], [3.25, 2.54, 24.9], [1.07, 3.26, 24.0], [0.34, 4.69, 23.03], [2.5, 4.0, 22.33], [6.13, 0.37, 43.17], [6.85, 2.53, 42.44], [6.13, 3.98, 41.43], [5.41, 1.81, 40.69], [0.35, 1.09, 38.87], [5.41, 1.81, 38.14], [6.13, 0.37, 37.17], [6.85, 2.54, 36.27], [4.69, 3.26, 35.37], [5.41, 1.81, 34.4], [0.35, 1.09, 33.66], [5.41, 1.81, 31.84], [0.35, 1.09, 31.1], [6.85, 2.53, 30.05], [6.13, 0.37, 29.3], [6.85, 2.54, 27.48], [6.12, 0.37, 26.75], [5.4, 1.81, 25.79], [0.34, 1.09, 24.9], [5.41, 1.81, 23.99], [4.68, 3.27, 23.02], [6.84, 2.52, 22.33], [3.24, 6.14, 43.17], [3.96, 1.09, 42.44], [3.24, 2.54, 41.43], [2.52, 0.37, 40.69], [4.68, 6.87, 38.87], [2.52, 0.37, 38.14], [3.24, 6.15, 37.17], [3.96, 1.09, 36.27], [1.8, 1.81, 35.37], [2.52, 0.37, 34.4], [4.68, 6.87, 33.66], [2.52, 0.37, 31.84], [4.68, 6.87, 31.1], [3.96, 1.09, 30.05], [3.24, 6.15, 29.3], [3.96, 1.09, 27.48], [3.24, 6.15, 26.74], [2.52, 0.37, 25.79], [4.69, 6.87, 24.88], [2.52, 0.37, 24.0], [1.8, 1.81, 23.11], [3.97, 1.11, 22.33], [0.35, 4.7, 43.17], [1.07, 6.86, 42.44], [0.35, 1.09, 41.43], [6.85, 6.14, 40.69], [1.8, 5.42, 38.87], [6.85, 6.15, 38.14], [0.35, 4.7, 37.17], [1.08, 6.87, 36.27], [6.13, 0.37, 35.37], [6.85, 6.14, 34.4], [1.8, 5.42, 33.66], [6.85, 6.14, 31.84], [1.8, 5.42, 31.1], [1.07, 6.87, 30.05], [0.35, 4.7, 29.3], [1.07, 6.87, 27.48], [0.35, 4.7, 26.74], [6.85, 6.14, 25.78], [1.8, 5.43, 24.88], [6.84, 6.14, 23.96], [6.13, 0.36, 23.02], [1.09, 6.85, 22.33], [4.69, 3.26, 43.17], [5.41, 5.42, 42.44], [4.68, 6.87, 41.43], [3.96, 4.7, 40.69], [6.13, 3.98, 38.87], [3.96, 4.7, 38.14], [4.68, 3.26, 37.17], [5.41, 5.42, 36.27], [3.24, 6.15, 35.37], [3.96, 4.7, 34.4], [6.13, 3.98, 33.66], [3.96, 4.7, 31.84], [6.13, 3.98, 31.1], [5.41, 5.42, 30.05], [4.68, 3.26, 29.3], [5.41, 5.42, 27.48], [4.69, 3.26, 26.75], [3.96, 4.71, 25.78], [6.12, 3.98, 24.88], [3.97, 4.71, 23.97], [3.25, 6.15, 23.03], [5.4, 5.42, 22.24]], "relaxed_positions_A": [[1.81, 1.81, 7.23], [7.22, 7.22, 8.94], [1.81, 1.81, 10.77], [0.0, 0.0, 12.55], [1.8, 1.8, 14.35], [0.01, -0.0, 16.15], [1.81, 1.82, 18.14], [6.51, 0.42, 19.96], [1.81, 5.42, 7.23], [7.22, 3.61, 8.94], [1.81, 5.42, 10.77], [0.0, 3.61, 12.55], [1.8, 5.42, 14.35], [7.21, 3.6, 16.15], [1.81, 5.4, 17.59], [0.39, 4.34, 19.94], [5.42, 1.81, 7.23], [3.61, 7.22, 8.94], [5.42, 1.81, 10.77], [3.61, 0.0, 12.55], [5.42, 1.8, 14.35], [3.61, 7.23, 16.14], [5.41, 1.8, 17.6], [3.2, 6.52, 19.93], [5.42, 5.42, 7.23], [3.61, 3.61, 8.94], [5.42, 5.42, 10.77], [3.61, 3.61, 12.55], [5.42, 5.42, 14.35], [3.6, 3.61, 16.14], [5.41, 5.43, 18.01], [4.31, 3.21, 19.96], [1.8, 1.81, 43.1], [2.52, 3.98, 42.37], [1.8, 5.42, 41.36], [1.08, 3.26, 40.62], [3.24, 2.54, 38.8], [1.08, 3.26, 38.07], [1.8, 1.82, 37.1], [2.52, 3.98, 36.2], [0.35, 4.7, 35.3], [1.08, 3.26, 34.33], [3.24, 2.54, 33.6], [1.07, 3.26, 31.77], [3.24, 2.54, 31.03], [2.52, 3.98, 29.98], [1.8, 1.81, 29.24], [2.52, 3.98, 27.41], [1.8, 1.81, 26.68], [1.07, 3.26, 25.71], [3.25, 2.54, 24.83], [1.07, 3.26, 23.91], [0.34, 4.71, 22.93], [2.51, 3.98, 22.25], [6.13, 0.37, 43.1], [6.85, 2.53, 42.37], [6.13, 3.98, 41.36], [5.41, 1.81, 40.62], [0.35, 1.09, 38.8], [5.41, 1.81, 38.07], [6.13, 0.37, 37.1], [6.85, 2.54, 36.2], [4.69, 3.26, 35.3], [5.41, 1.81, 34.33], [0.35, 1.09, 33.6], [5.41, 1.81, 31.77], [0.35, 1.09, 31.03], [6.85, 2.54, 29.98], [6.13, 0.37, 29.24], [6.85, 2.54, 27.41], [6.13, 0.37, 26.68], [5.41, 1.81, 25.7], [0.34, 1.09, 24.83], [5.41, 1.81, 23.88], [4.69, 3.27, 22.92], [6.86, 2.53, 22.25], [3.24, 6.15, 43.1], [3.96, 1.09, 42.37], [3.24, 2.54, 41.36], [2.52, 0.37, 40.62], [4.68, 6.87, 38.8], [2.52, 0.37, 38.07], [3.24, 6.15, 37.1], [3.96, 1.09, 36.2], [1.8, 1.81, 35.3], [2.52, 0.37, 34.33], [4.68, 6.87, 33.6], [2.52, 0.37, 31.77], [4.68, 6.87, 31.03], [3.96, 1.09, 29.98], [3.24, 6.15, 29.24], [3.96, 1.09, 27.41], [3.24, 6.15, 26.68], [2.52, 0.37, 25.71], [4.69, 6.87, 24.82], [2.52, 0.37, 23.91], [1.8, 1.81, 23.02], [3.95, 1.1, 22.25], [0.35, 4.7, 43.1], [1.08, 6.87, 42.37], [0.35, 1.09, 41.36], [6.85, 6.15, 40.62], [1.8, 5.43, 38.8], [6.85, 6.15, 38.07], [0.35, 4.7, 37.1], [1.08, 6.87, 36.2], [6.13, 0.37, 35.3], [6.85, 6.15, 34.33], [1.8, 5.42, 33.6], [6.85, 6.15, 31.77], [1.8, 5.42, 31.03], [1.07, 6.87, 29.98], [0.35, 4.7, 29.24], [1.07, 6.87, 27.41], [0.35, 4.7, 26.68], [6.85, 6.14, 25.7], [1.8, 5.42, 24.82], [6.85, 6.14, 23.87], [6.12, 0.36, 22.92], [1.09, 6.87, 22.25], [4.69, 3.26, 43.1], [5.41, 5.42, 42.37], [4.68, 6.87, 41.36], [3.96, 4.7, 40.62], [6.13, 3.98, 38.8], [3.96, 4.7, 38.07], [4.69, 3.26, 37.1], [5.41, 5.42, 36.2], [3.24, 6.15, 35.3], [3.96, 4.7, 34.33], [6.13, 3.98, 33.6], [3.96, 4.7, 31.77], [6.13, 3.98, 31.03], [5.41, 5.42, 29.98], [4.68, 3.26, 29.24], [5.41, 5.42, 27.41], [4.69, 3.26, 26.68], [3.96, 4.7, 25.7], [6.13, 3.98, 24.82], [3.97, 4.71, 23.87], [3.25, 6.14, 22.93], [5.41, 5.42, 22.17]], "largest_force_eV_per_A": 0.068}, "notes_on_the_results": {"warnings": [""]}, "run_times": ["structure search with the learned potential PET-MAD and D3 (142 atoms): 211 s on 16 vCPUs (AMD EPYC).", "r²SCAN+rVV10 relaxation of a slab in our DFT code, 5 runs (110 to 142 atoms): 35 to 372 s each on 16 vCPUs (AMD EPYC, Intel Xeon).", "r²SCAN+rVV10 single point of a slab in our DFT code, 3 runs (142 atoms): 252 to 304 s each on 60 vCPUs (AMD EPYC, Intel Xeon).", "r²SCAN+rVV10 relaxation of a slab in our DFT code, 2 runs (32 atoms): 52 to 62 s each on 16 vCPUs (AMD EPYC).", "r²SCAN+rVV10 single point of a slab in our DFT code, 4 runs (32 to 110 atoms): 21 to 163 s each on 16 vCPUs (AMD EPYC).", "r²SCAN+rVV10 single point of a slab in our DFT code, 3 runs (142 atoms): 199 to 313 s each on 32 vCPUs (Intel Xeon).", "r²SCAN+rVV10 single point of a slab in our DFT code, 4 runs (32 atoms): 65 to 123 s each on 8 vCPUs (AMD EPYC, Intel Xeon).", "r²SCAN+rVV10 single point of a slab in our DFT code, 2 runs (110 atoms): 71 to 171 s each on 16 vCPUs (Intel Xeon).", "r²SCAN+rVV10 relaxation of a slab in our DFT code, 2 runs (32 atoms): 33 to 50 s each on 8 vCPUs (AMD EPYC)."]}